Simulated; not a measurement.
{"formula": "La2Rh2Ge3", "space_group": "Cmcm", "property": "relaxed structure and formation energy", "method": {"name": "r²SCAN", "program": "dft", "known_error": "On alloys and other crystals with few anions or none in our tests, it missed measured formation enthalpies by 0.05 eV per atom and volumes by 1.5% on average. Its competing phases and elements may have used any of our builds. Put on one zero, their energies agreed within 0.13 meV per atom in nine of ten, but about one magnetic run in fifty ended in another state."}, "notes": ["A learned potential took the relaxation's first steps, and DFT finished it. No distortion of lower symmetry was looked for, except any that an order of spins or orbitals brings, so the crystal may be unstable against one.", "The hull is built from a list of measured and predicted phases of these elements, in the same method. Most of those were relaxed by a learned potential and then loosely by DFT, which in a few left the potential's cell as it was.", "In our tests the cohesive energies of 22 transition metals missed by 0.4 eV per atom on average, and a compound carries its elements' errors in proportion.", "The states at the Fermi level are averaged over about 0.1 eV.", "A label such as La1 counts that element's sites, in the structure's order.", "The formation energy is relative to double hcp La, fcc Rh and diamond Ge.", "Our list of phases has no other structure of this formula, so none was compared."], "values": {"formation_energy_eV_per_atom": -0.87, "energy_above_hull_meV_per_atom": 108, "cohesive_energy_eV_per_atom": 5.21, "band_gap_eV": 0.0, "states_at_fermi_level_per_eV_per_atom": 0.53, "unenhanced_sommerfeld_coefficient_mJ_per_K2_per_mol_of_atoms": 1.24, "density_g_per_cm3": 8.1, "volume_Å3_per_atom": 20.55, "magnetic_order": "none", "dimensions_of_bonding": 3, "is_polar": false, "nearest_neighbours_Å": {"Ge–Ge": 2.54, "Rh–Ge": 2.6, "La–Rh": 3.03, "La–Ge": 3.07}, "neighbours": {"La1": "9 Ge (1 at 3.07, 4 at 3.14 and 4 at 3.37 Å)", "La2": "6 Rh (2 at 3.03 and 4 at 3.10 Å) and 6 Ge (2 at 3.07 and 4 at 3.12 Å) [2 more Ge at 3.73 Å]", "Rh": "4 Ge (1 at 2.60, 1 at 2.64 and 2 at 2.65 Å), 3 Rh (1 at 2.87 and 2 at 3.07 Å) and 3 La (1 at 3.03 and 2 at 3.10 Å)", "Ge1": "6 Rh (2 at 2.64 and 4 at 2.65 Å) and 3 La at 3.07 Å", "Ge2": "2 Ge at 2.54 and 2.58 Å, 1 Rh at 2.60 Å and 6 La (2 at 3.12, 2 at 3.14 and 2 at 3.37 Å)"}, "lowest_mixture_of_other_formulas": [{"formula": "La2RhGe3", "space_group": "P6/mmm", "share_of_atoms": 0.429, "formation_energy_eV_per_atom": -0.969, "structure_is_by_analogy": true}, {"formula": "La3Rh4Ge4", "space_group": "Immm", "share_of_atoms": 0.393, "formation_energy_eV_per_atom": -0.993, "structure_is_from": "the Materials Project"}, {"formula": "LaRh2Ge2", "space_group": "I4/mmm", "share_of_atoms": 0.179, "formation_energy_eV_per_atom": -0.967, "structure_is_from": "the Materials Project"}], "energy_above_that_mixture_meV_per_atom": 108}, "structure": {"cell": {"a": 4.339, "b": 18.621, "c": 7.121}, "sites": [["La", "4c", 0, 0.0568, 0.25], ["La", "4c", 0, 0.8384, 0.25], ["Rh", "8f", 0, 0.3052, 0.5488], ["Ge", "4c", 0, 0.2215, 0.25], ["Ge", "8f", 0, 0.4371, 0.0688]], "relaxed_in": "r²SCAN", "before_relaxation": {"source": "a calculated one from the Alexandria database", "space_group": "Cmcm", "cell": {"a": 4.332, "b": 18.737, "c": 7.159}, "sites": [["La", "4c", 0, 0.0563, 0.25], ["La", "4c", 0, 0.8387, 0.25], ["Rh", "8f", 0, 0.3054, 0.5482], ["Ge", "4c", 0, 0.2207, 0.25], ["Ge", "8f", 0, 0.4372, 0.0679]]}}, "notes_on_the_results": {"notes": ["No lower state came from starting with parallel or opposed spins."]}, "run_times": {"relaxation_and_ground_state": ["The learned potential PET-MAD, first guess at the structure, which DFT may not use (14 atoms): 11 s on 4 vCPUs (AMD EPYC).", "r²SCAN single point, 3 runs (14 atoms): from 8 s (135 k-points, light settings) to 10 s (36 k-points, spin-polarised) on 4 vCPUs (AMD EPYC), summing to 26 s.", "r²SCAN single point, 9 runs: from 9 s (14 atoms, 135 k-points, spin-polarised, light settings) to 29 s (28 atoms, 60 k-points, spin-polarised, light settings) on 16 vCPUs, summing to 3.0 min.", "r²SCAN relaxation (14 atoms, 162 k-points, 5 steps): 26 s on 16 vCPUs (AMD EPYC).", "r²SCAN single point with band energies (14 atoms, 162 k-points, bands at 166 k-points): 12 s on 16 vCPUs (AMD EPYC).", "Together these used 60 vCPU-minutes."]}}